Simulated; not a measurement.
{"formula": "NbSi", "space_group": "P2_12_12_1", "property": "Bader charges", "method": {"name": "r²SCAN, with Bader's analysis of the density", "program": "our DFT code", "known_error": "In our tests on over 100 crystals, our DFT code's and VASP's mean charges of an element differed by 0.01 e in the median, and by about 0.3 e at most, in perchlorates, where our DFT code's match a calculation with all the electrons."}, "notes": ["Sites are numbered by element in the order of the structure's list, and are given only where an element's atoms differ by 0.05 e or more.", "A Bader charge is not an oxidation state: in a salt it's usually smaller, and in an alloy it also counts how the atoms share the space.", "Our own script averages the atoms' charges, and gives any maximum of the density on a bond between two like atoms of a non-metal or metalloid to those atoms.", "Electrons between the atoms, as in an electride, count as an atom's unless the density has a maximum there."], "structure": {"cell": {"a": 5.008, "b": 5.407, "c": 9.291}, "sites": [["Nb", "4a", 0.1188, 0.1146, 0.223], ["Nb", "4a", 0.1252, 0.3855, 0.551], ["Si", "4a", 0.112, 0.5076, 0.8159], ["Si", "4a", 0.1455, 0.887, 0.4709]], "relaxed_in": "r²SCAN", "starting_structure": "a calculated one from the Alexandria database"}, "values": {"mean_charges_e": {"Nb": 0.84, "Si": -0.84}, "charges_of_unlike_sites_e": {"Si1": -0.88, "Si2": -0.8}, "mean_basin_volumes_Å3": {"Nb": 14.9, "Si": 16.6}}, "ground_state": {"method": "r²SCAN", "program": "our DFT code", "energy_above_hull_meV_per_atom": 110, "magnetic_order": "none"}, "notes_on_the_results": {"notes": ["The remaining notes are on the crystal's structure and ground state.", "Another structure of this formula, one from Alexandria in space group Cmcm, lies 68 meV per atom below the crystal."]}, "run_times": {"this_property": ["Our DFT code, r²SCAN single point with Bader charges (16 atoms, 392 k-points): 15 s on 16 vCPUs (AMD EPYC)."]}}